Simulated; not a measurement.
{"formula": "SrPuCl6", "space_group": "R-3", "property": "magnetic ordering temperature, exchange couplings and magnons", "method": {"name": "r²SCAN+U (U = 1 eV on Pu) fit to collinear orders' energies, with a classical Monte Carlo", "program": "The DFT code and UppASD 6.0.2", "known_error": "Our tests had too few crystals with such spins to give its error."}, "notes": ["These values belong to the calculated collinear order, which may well not be the real one, and another order would have others.", "The couplings are from the energies of collinear orders, with the relaxed crystal held. 10 runs were made, in cells of up to 32 atoms. The k-meshes have 12 to 25 points.", "The Curie–Weiss temperature is much rougher than an ordering temperature, and can have the wrong sign where couplings compete.", "With the same couplings, quantum spins S would have mean-field and Curie–Weiss temperatures (S + 1)/S times as large as these classical ones.", "With a U the couplings and magnons may still be too strong. Classical spins order too low, which can hide that in the temperature.", "The remaining notes are on the crystal's structure and ground state.", "r²SCAN+U can choose the wrong magnetic order, or give one to a crystal that really has none."], "caution": "The crystal's structure or ground state is in some doubt; see the notes after the results.", "structure": {"cell": {"a": 6.664, "c": 19.486}, "sites": [["Sr", "3a", 0, 0, 0], ["Pu", "3b", 0, 0, 0.5], ["Cl", "18f", 0.0177, 0.3227, 0.4199]], "relaxed_in": "r²SCAN+U (U = 1 eV on Pu)", "starting_structure": "a calculated one from the Open Quantum Materials Database"}, "values": {"curie_temperature_K": null}, "ground_state": {"method": "r²SCAN+U", "program": "dft", "energy_above_hull_meV_per_atom": 15, "magnetic_order": "ferromagnetic", "kind_of_order_is_decided_in_this_method": false}, "notes_on_the_results": {"notes": ["Because of the f moments of Pu, none of the figures below is given as a value.", "They are fitted to E = −Σ J e·e over pairs of unit vectors, so a positive J favours parallel spins. There are 2 couplings, out to 7.5 Å, which take in those of longer bonds. Of the couplings, 1 is too small to tell from none, and taken as none. The fit misses the energies by 0.01 meV per spin, where those energies span 0.22 meV per spin. The spins are Pu 4.0 μB, by the orders' net moments. Spin–orbit coupling is left out, and the functional describes the f moments of Pu badly, so what follows may be far from the truth.", "The chief couplings in meV, each with the first atom's number of such neighbours: Pu–Pu +0.04 (6 at 7.55 Å).", "All of one atom's couplings add up to: Pu +0.21 meV.", "In the model this order is stable against every small turn, so no spiral, canting or other order lies lower.", "In a classical Monte Carlo (UppASD) it orders at 0.59 K, against 0.82 K in mean field. The Curie–Weiss temperature is +0.82 K for these classical spins.", "Magnons, by UppASD's linear spin-wave theory without anisotropy: their band is 0.21 meV wide, and the stiffness D of ħω = Dq² is 0.70 meV Å², the geometric mean of three principal values that run from 0.39 to 2.2. That is an exchange stiffness A of 0.00 pJ/m.", "The remaining notes are on the crystal's structure and ground state.", "The ground state's moments on plutonium are the spins alone, without the orbital moments that spin–orbit coupling brings. The real moments on plutonium, and their order, may be quite different, or they may vanish.", "The magnetic order is undecided, since the lowest states are too close to rank with confidence.", "The gap depends on the order: in r²SCAN+U and on the same k-points, another state, with opposed spins and no net moment, has a gap that is 0.09 eV wider."]}, "run_times": {"this_property": ["r²SCAN+U single point, 8 runs (spin-polarised): from 16 s (16 atoms, 18 k-points) to 2.1 min (32 atoms, 12 k-points) on 16 vCPUs (Intel Xeon), summing to 7.2 min.", "r²SCAN+U single point, 2 runs (16 atoms, 25 k-points, spin-polarised): 42 to 52 s each on 4 vCPUs (Intel Xeon).", "UppASD, classical Heisenberg Monte Carlo temperature scan with the model's ground state and spin waves (1 spin and 3 couplings per cell, supercells of some thousands of spins): 19 s on 16 vCPUs (AMD EPYC).", "Together these used 2.1 vCPU-hours."]}}